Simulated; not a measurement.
{"formula": "Cs5RbBi2", "space_group": "P-6m2", "property": "refractive index and optical absorption", "method": {"name": "r²SCAN+rVV10 by independent particles, moved to HSE06's gap, without excitons, local fields, phonons or spin–orbit coupling", "program": "dft", "known_error": "In our test on PbTe, whose gap spin–orbit coupling nearly closes, this method falsely made it a solar cell of 28% efficiency."}, "notes": ["If p, d or f levels of Bi form a band edge, spin–orbit coupling mixes them, which can brighten a weak or forbidden transition, though not one that parity forbids, and can shrink the spread between polarisations.", "The remaining notes are on the crystal's structure and ground state.", "Without spin–orbit coupling, the gap in r²SCAN+rVV10 of a compound of Pb, Bi or Po can be far wider than the real one, as it is in PbTe and Bi₂Te₃."], "caution": "Some of these results are doubtful; see the notes after them.", "structure": {"cell": {"a": 6.565, "c": 11.833}, "sites": [["Cs", "1a", 0, 0, 0], ["Cs", "2h", "1/3", "2/3", 0.3336], ["Cs", "2i", "2/3", "1/3", 0.1651], ["Rb", "1b", 0, 0, 0.5], ["Bi", "1c", "1/3", "2/3", 0], ["Bi", "1f", "2/3", "1/3", 0.5]], "relaxed_in": "r²SCAN+rVV10", "starting_structure": "a calculated one from the Open Quantum Materials Database"}, "values": {"refractive_index_at_long_wavelengths": 2.77, "electronic_permittivity": 7.68, "refractive_index_at_589_nm": 2.75, "refractive_index_at_589_nm_by_polarisation": {"across c": 2.68, "along c": 2.88}, "birefringence_at_long_wavelengths": 0.127, "birefringence_at_589_nm": 0.201, "abbe_number": null, "onset_of_direct_absorption_at_1_per_μm_eV": 0.66, "onset_above_band_gap_eV": 0.36, "onset_of_direct_absorption_at_10_per_μm_eV": 1.32, "direct_absorption_at_589_nm_per_μm": 26, "efficiency_of_an_ideal_solar_cell_0.5_μm_thick_by_direct_absorption_percent": 4.2}, "ground_state": {"method": "r²SCAN+rVV10", "program": "dft", "energy_above_hull_meV_per_atom": 21, "magnetic_order": "none"}, "notes_on_the_results": {"notes": ["Spin–orbit coupling takes much of HSE06's gap, so this spectrum, which lacks it, may be far from the real one.", "Every transition is moved up by 0.20 eV, which makes the least direct gap 0.57 eV, as in HSE06. The band gap in HSE06 is 0.30 eV, and without phonons nothing is absorbed between the two.", "The transition across r²SCAN+rVV10's least direct gap, at Γ, is weak: its Kane energy 2|p|²/m is 0.90 eV, as a mean over polarisations (0.00 across c and 2.7 along c). The first transition at that point whose mean Kane energy is 1 eV or more lies 0.35 eV higher.", "Some polarisation reaches 1 per μm at 0.58 eV, and at 0.92 eV all of them do, a spread of 0.35 eV. By axis, it is first reached at 0.92 eV across c and 0.58 eV along c.", "Up to 8 eV, the mean ε₂, smoothed by 0.1 eV, has peaks of 6.2 at 1.7 eV, 7.7 at 2.7 eV and 8.4 at 3.2 eV.", "Light of 589 nm lies above the direct gap, so the index there is the real part of a complex one, which we haven't tested and which can change fast with the wavelength. The mean index rises by 0.0548 from 656 to 486 nm, for an Abbe number of 31.2, which doesn't count, since the crystal absorbs at or near those wavelengths.", "Sunlight (AM1.5G) offers 69.0 mA/cm² above the band gap of 0.30 eV, of which a film 500 nm thick on a mirror, with no reflection at its front, absorbs 59.3 by direct transitions. With only the radiative loss of a perfect absorber with that gap, a film's efficiency would be 4.2%.", "Spin–orbit coupling, which is left out, leaves little or no band gap, and may move the onsets too. A solar cell's efficiency could be far from this one.", "The onsets share the error of HSE06's gap. In our tests on 27 semiconductors to which it gave under 1 eV, HSE06 missed the measured gap by 0.2 eV on average.", "The remaining notes are on the crystal's structure and ground state.", "Spin–orbit coupling takes the ground state's density of states at the Fermi level from 0.00 to 0.21 per eV per atom."]}, "run_times": {"this_property": ["HSE06 single point with band energies, 2 runs (8 atoms, 48 k-points): 22 s (bands at 4 k-points) and 33 s (bands at 3 k-points) on 16 vCPUs (AMD EPYC).", "r²SCAN+rVV10 single point with independent-particle optics (8 atoms, 196 k-points, 113 bands, k·p interpolation between the k-points): 51 s on 4 vCPUs (AMD EPYC).", "r²SCAN+rVV10 single point with independent-particle optics (8 atoms, 196 k-points, 1 k-point for the optics, 13 empty bands): 42 s on 4 vCPUs (AMD EPYC).", "Together these used 21 vCPU-minutes."]}}